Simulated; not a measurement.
{"material": "amorphous Zr₀.₇Mg₀.₃O₁.₇ on InGaAs₂", "family": "amorphous insulators on silicon, germanium and other cubic channels", "design": {"channel": "InGaAs2", "host": "Zr", "guest": "Mg", "share": 0.3, "nitrogen": 0}, "what": "one periodic stack of amorphous Zr₀.₇Mg₀.₃O₁.₇ and InGaAs₂(001), with two interfaces", "formula": "Ga24In24Mg16Zr37As40O102", "method": "A stack is periodic, with two abrupt interfaces on InGaAs₂(001), and has no native oxide, interlayer, hydrogen or fixed charge. Both of the channel's faces end in Ga and In. The insulator has just enough extra anions to take the electrons of the faces' cut bonds. The channel is an unstrained, ordered cell of eight atoms, and not a random alloy. The insulator was melted and quenched between the faces by the learned potential PET-MAD, with every mass set to 25 u, under restraints that keep the channel whole, its back bonds free of anions, the anions apart and the film unpolarised. Then r²SCAN relaxed it for up to about eight steps at one k-point, with the channel's inner planes held, and lined up the two sides by the potentials at their atoms. The insulator's edges are medians over 6 cells of the glass alone, which PET-MAD quenched and r²SCAN relaxed. They are from PBE0 with 1/ε∞ of exact exchange, in one snapshot of PET-MAD's zero-point and 300 K vibrations. The channel's edges are HSE06's at r²SCAN's lattice, with the valence edge raised as spin–orbit coupling raises r²SCAN's. The code is our DFT code, but for the channel's lattice and spin–orbit shift and the glass's ε∞, which are VASP's.", "check_against_measurements": {"summary": "This method failed its check, against internal photoemission from one group on 12 channels and photoemission from seven groups on silicon. Between channels, a change in the insulator's conduction edge over the channel's valence edge was 0.68 eV off (root mean square), where 0.5 was allowed and predicting no change gives 0.70. A change of insulator was 0.69 eV off for electrons, against 0.64, and 0.87 for holes, against 0.92. Without silica, both were about twice as far off as predicting no change. Against internal photoemission, the conduction edges of insulators other than silica lay 0.5 eV too low on silicon, on average, and 0.5 eV too high on germanium. Barriers for holes were 0.7 eV too high on average, and Al₂O₃'s and HfO₂'s on silicon 0.9 to 2.3 eV too high. Nine of the alloy channels weren't compared, SiGe among them. The channel's gap, which the barrier for electrons subtracts, is unchecked, as are the density, the permittivity and the bonds.", "properties": {}}, "caveats": ["The potential feels no long-range field, and it sets where the ions near the interface end up, and so the interface's dipole. Melting eight pairs again in r²SCAN moved their mean barriers by up to 0.7 eV, and the standard errors leave that out.", "A stack has a gap if r²SCAN gives it over 0.3 eV at its one k-point. The others are averaged in, and the mean is unsound if they are the majority.", "By our own rule, a cell is partly crystallised if its cations' strongest Bragg peak is over half a perfect crystal's. Glassy ones have 0.15 to 0.4 of it, and some lie between.", "The hybrid's gaps of these glasses can miss those of real films by about 2 eV either way. Silica's is 9.9 eV against a measured 8.9 (Afanas'ev and Stesmans, 2000)."], "this_stack": {"electron_barrier_ev": 2.657, "hole_barrier_ev": 2.544, "r2scan_gap_at_one_k_point_ev": 1.545}, "mean_of_all_stacks": {"electron_barrier_ev": 2.48, "hole_barrier_ev": 2.719, "percent_with_a_gap": 100.0}, "partly_crystallised": false, "strongest_bragg_peak_of_the_cations": 0.3, "mean_atom_of_the_channel_faces": {"bonds_to_insulator_anions": 2.125, "bonds_to_insulator_cations": 0.188, "bonds_along_the_face": 0.0, "share_with_under_four_bonds": 0.0}, "largest_force_left_ev_angstrom": 0.053, "quench_ps": 13.8, "structure_from_learned_potential": {"lattice_angstrom": [[11.782, 0.0, 0.0], [0.0, 11.782, 0.0], [0.0, 0.0, 30.878]], "sites_fractional": [["Ga", 0.0058, 0.9609, 0.4795], ["In", 0.2745, 0.2974, 0.473], ["Ga", 0.9477, 0.4838, 0.4785], ["In", 0.3137, 0.7431, 0.4947], ["Ga", 0.5274, 0.0382, 0.4671], ["In", 0.7672, 0.2494, 0.4643], ["Ga", 0.5167, 0.4869, 0.4836], ["In", 0.7673, 0.7756, 0.484], ["As", 0.1038, 0.3879, 0.4324], ["As", 0.3769, 0.1362, 0.4268], ["As", 0.132, 0.8451, 0.4348], ["As", 0.4061, 0.6233, 0.4335], ["As", 0.6119, 0.3696, 0.4273], ["As", 0.9091, 0.1124, 0.4301], ["As", 0.6195, 0.8778, 0.4314], ["As", 0.8702, 0.6323, 0.4302], ["Ga", 0.0064, 0.2504, 0.3822], ["In", 0.2399, 0.9905, 0.3833], ["Ga", 0.0024, 0.7475, 0.3831], ["In", 0.2524, 0.5085, 0.3846], ["Ga", 0.4991, 0.2511, 0.3787], ["In", 0.7565, 0.0031, 0.3827], ["Ga", 0.5043, 0.7528, 0.3823], ["In", 0.7457, 0.5012, 0.3815], ["As", 0.1151, 0.125, 0.3339], ["As", 0.385, 0.375, 0.3339], ["As", 0.1151, 0.625, 0.3339], ["As", 0.385, 0.875, 0.3339], ["As", 0.6151, 0.125, 0.3339], ["As", 0.885, 0.375, 0.3339], ["As", 0.6151, 0.625, 0.3339], ["As", 0.885, 0.875, 0.3339], ["Ga", 0.0, 0.0, 0.2862], ["In", 0.25, 0.25, 0.2862], ["Ga", 0.0, 0.5, 0.2862], ["In", 0.25, 0.75, 0.2862], ["Ga", 0.5, 0.0, 0.2862], ["In", 0.75, 0.25, 0.2862], ["Ga", 0.5, 0.5, 0.2862], ["In", 0.75, 0.75, 0.2862], ["As", 0.1151, 0.375, 0.2385], ["As", 0.385, 0.125, 0.2385], ["As", 0.1151, 0.875, 0.2385], ["As", 0.385, 0.625, 0.2385], ["As", 0.6151, 0.375, 0.2385], ["As", 0.885, 0.125, 0.2385], ["As", 0.6151, 0.875, 0.2385], ["As", 0.885, 0.625, 0.2385], ["Ga", 0.0, 0.25, 0.1908], ["In", 0.25, 0.0, 0.1908], ["Ga", 0.0, 0.75, 0.1908], ["In", 0.25, 0.5, 0.1908], ["Ga", 0.5, 0.25, 0.1908], ["In", 0.75, 0.0, 0.1908], ["Ga", 0.5, 0.75, 0.1908], ["In", 0.75, 0.5, 0.1908], ["As", 0.1151, 0.125, 0.1431], ["As", 0.385, 0.375, 0.1431], ["As", 0.1151, 0.625, 0.1431], ["As", 0.385, 0.875, 0.1431], ["As", 0.6151, 0.125, 0.1431], ["As", 0.885, 0.375, 0.1431], ["As", 0.6151, 0.625, 0.1431], ["As", 0.885, 0.875, 0.1431], ["Ga", 0.0005, 0.0041, 0.0955], ["In", 0.2478, 0.2557, 0.0939], ["Ga", 0.0035, 0.4992, 0.0961], ["In", 0.253, 0.7467, 0.095], ["Ga", 0.5056, 0.0032, 0.0935], ["In", 0.7557, 0.2425, 0.095], ["Ga", 0.4926, 0.5082, 0.0949], ["In", 0.7457, 0.7542, 0.095], ["As", 0.122, 0.3911, 0.045], ["As", 0.3957, 0.1406, 0.0463], ["As", 0.1289, 0.8902, 0.0497], ["As", 0.3746, 0.6242, 0.0423], ["As", 0.6289, 0.3905, 0.054], ["As", 0.8878, 0.1172, 0.043], ["As", 0.6216, 0.8798, 0.0425], ["As", 0.9027, 0.6416, 0.0504], ["Ga", 0.9897, 0.2735, 0.0043], ["In", 0.2745, 0.9993, 0.0015], ["Ga", 0.0274, 0.7614, 0.0022], ["In", 0.2207, 0.53, 0.9835], ["Ga", 0.5162, 0.2765, 0.0048], ["In", 0.7959, 0.954, 0.9928], ["Ga", 0.4777, 0.7745, 0.9988], ["In", 0.7699, 0.516, 0.0076], ["O", 0.2688, 0.8648, 0.546], ["O", 0.63, 0.2905, 0.8909], ["O", 0.1111, 0.0118, 0.5189], ["O", 0.0859, 0.2558, 0.7467], ["Zr", 0.8751, 0.8579, 0.7938], ["Zr", 0.0476, 0.5858, 0.8054], ["O", 0.6406, 0.157, 0.7463], ["O", 0.4115, 0.5515, 0.6035], ["O", 0.6789, 0.492, 0.9493], ["O", 0.5056, 0.392, 0.6664], ["O", 0.0664, 0.4466, 0.8503], ["O", 0.1929, 0.6179, 0.8459], ["Zr", 0.6492, 0.031, 0.7943], ["O", 0.4633, 0.3806, 0.9635], ["O", 0.9206, 0.8383, 0.9702], ["O", 0.3145, 0.3309, 0.6033], ["O", 0.9564, 0.9068, 0.7288], ["O", 0.1379, 0.4171, 0.669], ["Zr", 0.9998, 0.3965, 0.6206], ["O", 0.6574, 0.2741, 0.5677], ["O", 0.784, 0.7069, 0.8998], ["Zr", 0.7321, 0.324, 0.9439], ["O", 0.8482, 0.4595, 0.5967], ["O", 0.0334, 0.9668, 0.8015], ["Zr", 0.252, 0.464, 0.8731], ["O", 0.1316, 0.4501, 0.5782], ["Mg", 0.1855, 0.2201, 0.5941], ["O", 0.0606, 0.2423, 0.9524], ["O", 0.6517, 0.5777, 0.6281], ["O", 0.683, 0.8658, 0.8173], ["Mg", 0.4496, 0.2929, 0.9102], ["Zr", 0.6093, 0.754, 0.7702], ["O", 0.323, 0.8994, 0.7247], ["O", 0.15, 0.4551, 0.9272], ["Zr", 0.0657, 0.3007, 0.8138], ["O", 0.8836, 0.8987, 0.5097], ["Zr", 0.4512, 0.843, 0.6861], ["Zr", 0.1232, 0.8662, 0.7447], ["O", 0.4873, 0.1718, 0.6838], ["O", 0.5274, 0.6993, 0.7139], ["O", 0.6526, 0.5978, 0.792], ["O", 0.2321, 0.8453, 0.7989], ["Zr", 0.6224, 0.1149, 0.5553], ["O", 0.0054, 0.2263, 0.6105], ["Mg", 0.1116, 0.9306, 0.5775], ["O", 0.0156, 0.7903, 0.5711], ["Zr", 0.39, 0.9554, 0.9058], ["Mg", 0.2001, 0.7022, 0.9107], ["O", 0.8166, 0.0164, 0.7738], ["O", 0.5916, 0.5694, 0.8725], ["O", 0.3279, 0.5804, 0.923], ["Zr", 0.533, 0.4648, 0.8192], ["Mg", 0.0356, 0.4017, 0.7198], ["O", 0.2578, 0.1729, 0.6615], ["Zr", 0.3146, 0.478, 0.759], ["O", 0.1302, 0.6816, 0.9699], ["O", 0.9053, 0.2201, 0.7958], ["O", 0.7208, 0.1108, 0.8477], ["O", 0.8709, 0.8945, 0.8594], ["Zr", 0.3807, 0.0675, 0.636], ["Mg", 0.5675, 0.2756, 0.6265], ["O", 0.9923, 0.5749, 0.5221], ["O", 0.2417, 0.6294, 0.5411], ["O", 0.5343, 0.6832, 0.9572], ["Zr", 0.0806, 0.6309, 0.5701], ["Mg", 0.5973, 0.6535, 0.5661], ["O", 0.7581, 0.0307, 0.5811], ["O", 0.842, 0.3815, 0.5004], ["O", 0.1685, 0.1755, 0.8335], ["O", 0.7218, 0.408, 0.8216], ["O", 0.9084, 0.4022, 0.6775], ["O", 0.4578, 0.7291, 0.542], ["Zr", 0.9632, 0.0894, 0.7505], ["O", 0.4616, 0.0301, 0.5222], ["O", 0.3925, 0.8884, 0.9712], ["O", 0.6229, 0.1952, 0.9689], ["O", 0.3814, 0.419, 0.5067], ["O", 0.7575, 0.9806, 0.928], ["O", 0.9689, 0.9796, 0.6098], ["Mg", 0.3171, 0.3723, 0.6638], ["O", 0.8336, 0.7573, 0.6345], ["Zr", 0.636, 0.0659, 0.6896], ["Zr", 0.2826, 0.0454, 0.5278], ["O", 0.8101, 0.1907, 0.914], ["O", 0.4938, 0.4676, 0.75], ["Zr", 0.1608, 0.6002, 0.675], ["Zr", 0.3077, 0.4635, 0.5656], ["O", 0.8712, 0.3675, 0.9834], ["Mg", 0.003, 0.3847, 0.9114], ["Mg", 0.8384, 0.8404, 0.6916], ["Mg", 0.8857, 0.044, 0.8896], ["O", 0.7087, 0.1995, 0.6536], ["O", 0.8059, 0.5914, 0.7089], ["O", 0.2437, 0.0589, 0.5899], ["O", 0.5571, 0.9326, 0.7402], ["Mg", 0.7986, 0.2893, 0.6963], ["O", 0.3881, 0.5658, 0.8094], ["O", 0.4893, 0.1422, 0.5967], ["O", 0.5589, 0.9393, 0.8987], ["O", 0.2423, 0.2117, 0.5297], ["O", 0.5286, 0.9694, 0.6547], ["O", 0.1293, 0.7463, 0.7015], ["O", 0.1476, 0.5405, 0.7489], ["Mg", 0.3283, 0.7179, 0.8298], ["O", 0.6959, 0.3765, 0.7324], ["O", 0.3029, 0.8179, 0.8844], ["O", 0.955, 0.4476, 0.773], ["O", 0.6504, 0.1231, 0.4906], ["O", 0.2575, 0.0572, 0.9378], ["O", 0.6157, 0.5207, 0.5269], ["O", 0.2125, 0.6732, 0.6205], ["O", 0.2851, 0.275, 0.8889], ["Mg", 0.9233, 0.7963, 0.9079], ["Zr", 0.1343, 0.9156, 0.8522], ["O", 0.7769, 0.9837, 0.6688], ["Zr", 0.3504, 0.7493, 0.5916], ["O", 0.0212, 0.7484, 0.786], ["O", 0.4587, 0.1333, 0.8953], ["O", 0.7647, 0.7913, 0.7464], ["Zr", 0.8066, 0.2713, 0.8497], ["O", 0.2469, 0.3751, 0.8083], ["O", 0.4826, 0.2966, 0.8011], ["O", 0.4781, 0.7312, 0.6358], ["Zr", 0.8556, 0.859, 0.5787], ["Zr", 0.8209, 0.5848, 0.6453], ["Zr", 0.5269, 0.3022, 0.7314], ["O", 0.1263, 0.0387, 0.7274], ["O", 0.0532, 0.0276, 0.893], ["O", 0.3364, 0.8943, 0.6352], ["O", 0.0087, 0.5863, 0.6334], ["O", 0.3005, 0.0134, 0.8493], ["O", 0.3344, 0.3251, 0.7257], ["O", 0.4924, 0.0586, 0.8155], ["O", 0.3276, 0.1173, 0.77], ["Zr", 0.5037, 0.5681, 0.6641], ["Zr", 0.1469, 0.1658, 0.9053], ["O", 0.8718, 0.603, 0.8209], ["O", 0.4324, 0.43, 0.8746], ["O", 0.3275, 0.5467, 0.6909], ["Mg", 0.7383, 0.4176, 0.55], ["Zr", 0.8722, 0.1022, 0.6318], ["Zr", 0.7867, 0.5014, 0.7635], ["Zr", 0.6318, 0.104, 0.9071], ["Zr", 0.503, 0.5391, 0.9291], ["Mg", 0.7042, 0.8538, 0.8831], ["O", 0.9841, 0.2522, 0.8703], ["O", 0.4601, 0.8, 0.8035], ["O", 0.9066, 0.1581, 0.6953], ["O", 0.0741, 0.7873, 0.8853], ["Zr", 0.3544, 0.1867, 0.8314], ["O", 0.84, 0.4159, 0.8947], ["Zr", 0.3808, 0.9438, 0.7854], ["Zr", 0.2265, 0.1776, 0.7245], ["Zr", 0.7639, 0.562, 0.8702], ["O", 0.7319, 0.7571, 0.5502]]}, "structure_after_r2scan": {"lattice_angstrom": [[11.782, 0.0, 0.0], [0.0, 11.782, 0.0], [0.0, 0.0, 30.878]], "sites_fractional": [["Ga", 0.9997, 0.9507, 0.48], ["In", 0.2702, 0.2841, 0.4734], ["Ga", 0.9408, 0.4732, 0.4794], ["In", 0.3087, 0.7294, 0.4966], ["Ga", 0.521, 0.0308, 0.4658], ["In", 0.7604, 0.2384, 0.4648], ["Ga", 0.5092, 0.4764, 0.4839], ["In", 0.7642, 0.7657, 0.4836], ["As", 0.1011, 0.381, 0.4334], ["As", 0.3759, 0.1325, 0.4245], ["As", 0.128, 0.8371, 0.4347], ["As", 0.4035, 0.6185, 0.4336], ["As", 0.6089, 0.3634, 0.4274], ["As", 0.9076, 0.1078, 0.4304], ["As", 0.6176, 0.8715, 0.4311], ["As", 0.8706, 0.626, 0.4302], ["Ga", 0.0036, 0.2477, 0.3824], ["In", 0.2357, 0.9856, 0.384], ["Ga", 0.9993, 0.7449, 0.3827], ["In", 0.2482, 0.5041, 0.3856], ["Ga", 0.4973, 0.249, 0.378], ["In", 0.7539, 1.0, 0.3831], ["Ga", 0.5019, 0.7498, 0.3822], ["In", 0.7428, 0.4978, 0.382], ["As", 0.1151, 0.125, 0.3339], ["As", 0.385, 0.375, 0.3339], ["As", 0.1151, 0.625, 0.3339], ["As", 0.385, 0.875, 0.3339], ["As", 0.6151, 0.125, 0.3339], ["As", 0.885, 0.375, 0.3339], ["As", 0.6151, 0.625, 0.3339], ["As", 0.885, 0.875, 0.3339], ["Ga", 0.0, 0.0, 0.2862], ["In", 0.25, 0.25, 0.2862], ["Ga", 0.0, 0.5, 0.2862], ["In", 0.25, 0.75, 0.2862], ["Ga", 0.5, 0.0, 0.2862], ["In", 0.75, 0.25, 0.2862], ["Ga", 0.5, 0.5, 0.2862], ["In", 0.75, 0.75, 0.2862], ["As", 0.1151, 0.375, 0.2385], ["As", 0.385, 0.125, 0.2385], ["As", 0.1151, 0.875, 0.2385], ["As", 0.385, 0.625, 0.2385], ["As", 0.6151, 0.375, 0.2385], ["As", 0.885, 0.125, 0.2385], ["As", 0.6151, 0.875, 0.2385], ["As", 0.885, 0.625, 0.2385], ["Ga", 0.0, 0.25, 0.1908], ["In", 0.25, 0.0, 0.1908], ["Ga", 0.0, 0.75, 0.1908], ["In", 0.25, 0.5, 0.1908], ["Ga", 0.5, 0.25, 0.1908], ["In", 0.75, 0.0, 0.1908], ["Ga", 0.5, 0.75, 0.1908], ["In", 0.75, 0.5, 0.1908], ["As", 0.1151, 0.125, 0.1431], ["As", 0.385, 0.375, 0.1431], ["As", 0.1151, 0.625, 0.1431], ["As", 0.385, 0.875, 0.1431], ["As", 0.6151, 0.125, 0.1431], ["As", 0.885, 0.375, 0.1431], ["As", 0.6151, 0.625, 0.1431], ["As", 0.885, 0.875, 0.1431], ["Ga", 0.9993, 0.0036, 0.0956], ["In", 0.2472, 0.2547, 0.094], ["Ga", 0.0024, 0.499, 0.0959], ["In", 0.253, 0.7455, 0.095], ["Ga", 0.5049, 0.0013, 0.0936], ["In", 0.7547, 0.2429, 0.0948], ["Ga", 0.4917, 0.5078, 0.0948], ["In", 0.7449, 0.7538, 0.0947], ["As", 0.1177, 0.3866, 0.045], ["As", 0.3911, 0.1346, 0.0465], ["As", 0.1241, 0.8853, 0.05], ["As", 0.3687, 0.6166, 0.0424], ["As", 0.6256, 0.3883, 0.053], ["As", 0.8827, 0.1121, 0.0432], ["As", 0.6158, 0.8747, 0.0422], ["As", 0.8977, 0.6367, 0.0495], ["Ga", 0.9835, 0.2675, 0.0051], ["In", 0.2703, 0.9909, 0.0017], ["Ga", 0.0225, 0.7563, 0.0022], ["In", 0.2124, 0.5214, 0.9826], ["Ga", 0.512, 0.2688, 0.0059], ["In", 0.7903, 0.9463, 0.9932], ["Ga", 0.4718, 0.764, 0.999], ["In", 0.7666, 0.5099, 0.0051], ["O", 0.2625, 0.8508, 0.5469], ["O", 0.6221, 0.2777, 0.8919], ["O", 0.1044, 0.9983, 0.5197], ["O", 0.074, 0.2392, 0.7479], ["Zr", 0.8633, 0.8397, 0.7948], ["Zr", 0.0325, 0.5698, 0.8063], ["O", 0.6277, 0.1383, 0.747], ["O", 0.4002, 0.5352, 0.6044], ["O", 0.676, 0.4821, 0.9462], ["O", 0.4971, 0.3768, 0.6676], ["O", 0.0578, 0.4281, 0.8496], ["O", 0.1792, 0.6028, 0.8464], ["Zr", 0.6385, 0.0138, 0.7952], ["O", 0.4578, 0.3708, 0.9642], ["O", 0.9158, 0.8332, 0.9701], ["O", 0.306, 0.3155, 0.6038], ["O", 0.9449, 0.8911, 0.7292], ["O", 0.1276, 0.3997, 0.6699], ["Zr", 0.9896, 0.3804, 0.6217], ["O", 0.6478, 0.2598, 0.5681], ["O", 0.7757, 0.6917, 0.9027], ["Zr", 0.7238, 0.31, 0.9447], ["O", 0.8386, 0.4434, 0.5973], ["O", 0.021, 0.9496, 0.8024], ["Zr", 0.243, 0.4502, 0.8723], ["O", 0.1221, 0.4347, 0.5789], ["Mg", 0.1766, 0.2052, 0.5944], ["O", 0.0552, 0.2339, 0.9538], ["O", 0.6414, 0.5641, 0.6272], ["O", 0.6709, 0.8483, 0.8178], ["Mg", 0.4354, 0.2786, 0.9122], ["Zr", 0.5981, 0.737, 0.7705], ["O", 0.312, 0.8853, 0.7251], ["O", 0.1382, 0.4501, 0.9264], ["Zr", 0.0563, 0.2809, 0.8152], ["O", 0.878, 0.8879, 0.5097], ["Zr", 0.4403, 0.8264, 0.6873], ["Zr", 0.1111, 0.8495, 0.745], ["O", 0.4794, 0.1561, 0.6833], ["O", 0.5146, 0.6812, 0.7146], ["O", 0.638, 0.5801, 0.7914], ["O", 0.2198, 0.8299, 0.7992], ["Zr", 0.6142, 0.1012, 0.5556], ["O", 0.996, 0.2111, 0.6112], ["Mg", 0.103, 0.9167, 0.5786], ["O", 0.008, 0.7758, 0.5718], ["Zr", 0.3803, 0.9396, 0.906], ["Mg", 0.1877, 0.6874, 0.9098], ["O", 0.8047, 0.9984, 0.7744], ["O", 0.5801, 0.5569, 0.8725], ["O", 0.3196, 0.5675, 0.9229], ["Zr", 0.5225, 0.446, 0.8207], ["Mg", 0.0245, 0.3855, 0.7211], ["O", 0.2494, 0.1565, 0.6628], ["Zr", 0.3029, 0.459, 0.76], ["O", 0.1223, 0.6733, 0.9698], ["O", 0.8945, 0.2023, 0.7977], ["O", 0.7086, 0.0965, 0.8484], ["O", 0.8566, 0.8801, 0.8603], ["Zr", 0.372, 0.0511, 0.6373], ["Mg", 0.5568, 0.2576, 0.6278], ["O", 0.9795, 0.5639, 0.5237], ["O", 0.2324, 0.6146, 0.5415], ["O", 0.5278, 0.6699, 0.958], ["Zr", 0.0716, 0.6158, 0.5714], ["Mg", 0.592, 0.642, 0.5658], ["O", 0.7503, 0.017, 0.5812], ["O", 0.8341, 0.3708, 0.5003], ["O", 0.1574, 0.1548, 0.8349], ["O", 0.7088, 0.3926, 0.823], ["O", 0.8983, 0.3845, 0.6782], ["O", 0.4495, 0.7137, 0.5434], ["Zr", 0.9514, 0.072, 0.7517], ["O", 0.4518, 0.0167, 0.5196], ["O", 0.3864, 0.8782, 0.9719], ["O", 0.6134, 0.1827, 0.9699], ["O", 0.3749, 0.4069, 0.5069], ["O", 0.746, 0.9685, 0.9291], ["O", 0.9596, 0.9652, 0.6103], ["Mg", 0.308, 0.3554, 0.6647], ["O", 0.8243, 0.7417, 0.6346], ["Zr", 0.6261, 0.0475, 0.6903], ["Zr", 0.2756, 0.0305, 0.5292], ["O", 0.8002, 0.1767, 0.9151], ["O", 0.4813, 0.4481, 0.7527], ["Zr", 0.1518, 0.5822, 0.6761], ["Zr", 0.2983, 0.448, 0.566], ["O", 0.8649, 0.3599, 0.983], ["Mg", 0.9948, 0.3709, 0.9121], ["Mg", 0.8277, 0.824, 0.6923], ["Mg", 0.8751, 0.0297, 0.8903], ["O", 0.6995, 0.1817, 0.6538], ["O", 0.7866, 0.5705, 0.7083], ["O", 0.2359, 0.0448, 0.5909], ["O", 0.5483, 0.914, 0.7404], ["Mg", 0.7879, 0.2723, 0.6971], ["O", 0.3719, 0.5454, 0.8119], ["O", 0.4795, 0.1232, 0.5963], ["O", 0.5489, 0.926, 0.899], ["O", 0.2357, 0.1972, 0.5293], ["O", 0.5185, 0.9517, 0.6554], ["O", 0.1193, 0.7283, 0.7024], ["O", 0.1358, 0.521, 0.75], ["Mg", 0.316, 0.7011, 0.83], ["O", 0.6846, 0.357, 0.7341], ["O", 0.294, 0.802, 0.8849], ["O", 0.9397, 0.4342, 0.773], ["O", 0.6424, 0.1147, 0.4906], ["O", 0.2482, 0.0423, 0.9377], ["O", 0.6085, 0.5081, 0.5271], ["O", 0.2034, 0.6554, 0.6214], ["O", 0.2717, 0.2616, 0.8901], ["Mg", 0.9142, 0.7844, 0.9085], ["Zr", 0.1244, 0.9036, 0.8525], ["O", 0.7662, 0.9665, 0.6689], ["Zr", 0.3406, 0.7335, 0.593], ["O", 0.0074, 0.7305, 0.7851], ["O", 0.4485, 0.1208, 0.8951], ["O", 0.7558, 0.7713, 0.7473], ["Zr", 0.7951, 0.2569, 0.8507], ["O", 0.2379, 0.3536, 0.809], ["O", 0.4726, 0.2772, 0.8026], ["O", 0.4687, 0.7163, 0.6366], ["Zr", 0.8483, 0.8447, 0.5795], ["Zr", 0.8099, 0.5688, 0.6454], ["Zr", 0.5161, 0.2845, 0.7327], ["O", 0.1144, 0.0222, 0.7281], ["O", 0.0421, 0.0117, 0.8946], ["O", 0.326, 0.878, 0.6357], ["O", 0.9988, 0.5704, 0.6343], ["O", 0.2917, 0.9962, 0.8494], ["O", 0.3243, 0.3069, 0.7264], ["O", 0.4814, 0.0401, 0.8159], ["O", 0.3162, 0.101, 0.7708], ["Zr", 0.4942, 0.5528, 0.6637], ["Zr", 0.1349, 0.1517, 0.9064], ["O", 0.8591, 0.5872, 0.8238], ["O", 0.4227, 0.4137, 0.876], ["O", 0.3176, 0.5283, 0.6919], ["Mg", 0.7298, 0.4039, 0.5505], ["Zr", 0.8622, 0.0875, 0.6326], ["Zr", 0.7722, 0.485, 0.7645], ["Zr", 0.6213, 0.091, 0.9081], ["Zr", 0.4933, 0.5271, 0.9292], ["Mg", 0.6931, 0.8386, 0.8842], ["O", 0.9763, 0.2346, 0.8721], ["O", 0.4473, 0.7821, 0.803], ["O", 0.8948, 0.1401, 0.6964], ["O", 0.0631, 0.774, 0.8841], ["Zr", 0.3448, 0.1699, 0.8322], ["O", 0.8325, 0.399, 0.8947], ["Zr", 0.3691, 0.9275, 0.7861], ["Zr", 0.2143, 0.1609, 0.7254], ["Zr", 0.7519, 0.5466, 0.874], ["O", 0.7255, 0.7445, 0.5493]]}, "definitions": "The barrier for holes is the channel's valence edge less the insulator's, and that for electrons is the insulator's conduction edge less the channel's. By our own rule, the glass's valence edge passes over one filled level for every 20 anions, which in oxides usually puts it 0.2 to 0.7 eV under the highest, and with nitrogen can put it further. Its conduction edge passes over up to as many empty levels that are spread over fewer than ten atoms.", "run_times": ["r²SCAN and HSE06 on the channel's crystal in our DFT code (8 atoms): 279 s on 16 vCPUs (AMD EPYC).", "melt, quench and vibrations of the glass with PET-MAD, 6 runs (108 atoms): 1,157 to 1,258 s each on 4 vCPUs (Intel Xeon).", "r²SCAN relaxation of the glass in our DFT code, 6 runs (108 atoms): 94 to 515 s each on 16 vCPUs (AMD EPYC, Intel Xeon).", "levels of the glass in our DFT code, once with HSE06 and twice with dielectric-dependent PBE0, 6 runs (108 atoms): 250 to 481 s each on 16 vCPUs (AMD EPYC).", "melt and quench of the insulator on the channel with PET-MAD, 10 runs (243 atoms): 586 to 1,120 s each on 16 vCPUs (Intel Xeon).", "r²SCAN relaxation of the stack in our DFT code, 10 runs (243 atoms): 229 to 443 s each on 16 vCPUs (AMD EPYC, Intel Xeon)."]}